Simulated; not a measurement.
{"formula": "CrRh4Ge2", "space_group": "R-3m", "property": "electric field gradients and quadrupole couplings", "method": {"name": "r²SCAN", "program": "dft", "known_error": "In our tests on 74 crystals, none a known magnet or with a U, 83 quadrupole couplings lay typically 10% from the measured ones, but small ones can be far off, and in four salts with nearly degenerate d orbitals Fe's Mössbauer splittings were mostly 1.6 to 3 times too large."}, "notes": ["The gradients are for atoms at rest. Vzz is the tensor's principal value of largest size. A coupling is the size of eQVzz/h, for the isotope's tabulated quadrupole moment Q (Stone, IAEA, INDC(NDS)-0833, 2021). A site's number counts its element's sites in the structure's order.", "The gradients are those of the magnetic state, whose order, uneven filling of the orbitals or slight distortion can give a site a gradient or an asymmetry that the structure's symmetry forbids. Where it makes a site's atoms differ, the largest is given. An NQR line leaves out the hyperfine field of that order, which would split it.", "The remaining notes are on the crystal's structure and ground state.", "r²SCAN puts the magnetic metals Cr, Fe and Co too low in energy beside many of their compounds, so one that has been made can seem unstable, most of all where that element is among its competing phases.", "r²SCAN can give a metal moments that are too large, or that the real one lacks, and can choose the wrong order."], "caution": "Some of these results are doubtful; see the notes after them.", "values": {"sites": {"Cr": {"Vzz_1e21_V_per_m2": 0.39, "asymmetry": 0.39, "Vzz_axis": "along c (towards a neighbouring Rh)", "isotope": "53Cr", "quadrupole_coupling_size_MHz": 1.42, "highest_NQR_line_MHz": 0.729}, "Rh1": {"Vzz_1e21_V_per_m2": 0.42, "asymmetry": 0.3}, "Rh2": {"Vzz_1e21_V_per_m2": -1.38, "asymmetry": 0.19}, "Ge": {"Vzz_1e21_V_per_m2": 0.63, "asymmetry": 0.08, "isotope": "73Ge", "quadrupole_coupling_size_MHz": 2.96, "highest_NQR_line_MHz": 0.493}}}, "structure": {"cell": {"a": 4.153, "c": 20.413}, "sites": [["Cr", "3a", 0, 0, 0], ["Rh", "6c", 0, 0, 0.1246], ["Rh", "6c", 0, 0, 0.3741], ["Ge", "6c", 0, 0, 0.2458]], "relaxed_in": "r²SCAN", "starting_structure": "a calculated one from the Alexandria database"}, "ground_state": {"method": "r²SCAN", "program": "dft", "energy_above_hull_meV_per_atom": 21, "magnetic_order": "antiferromagnetic"}, "notes_on_the_results": {"notes": ["By Löwdin's projections, Cr's d orbitals hold 4.90 electrons, and dxy + dx²−y² − (dxz + dyz)/2 − dz² is +0.01, with z along the axis of Vzz. These counts move charge from anions to cations, so they compare only between sites with like neighbours, and to about 0.03 electron. A positive imbalance makes Vzz more positive, but uneven p orbitals, which aren't counted, often outweigh it.", "At Rh1, Rh2 and Ge, a coarser mesh of k-points may change the gradient by up to a quarter, or by 0.04 × 10²¹ V/m² where it is small.", "The remaining notes are on the crystal's structure and ground state.", "A non-collinear magnetic order, of which none was calculated, is likely to be lower."]}, "run_times": {"this_property": ["r²SCAN single point with electric field gradients, 2 runs (28 atoms, spin-polarised): 59 s (135 k-points) and 87 s (245 k-points) on 16 vCPUs (AMD EPYC).", "r²SCAN single point (28 atoms, 216 k-points, spin-polarised): 2.0 min on 16 vCPUs (AMD EPYC).", "Together these used 71 vCPU-minutes."]}}